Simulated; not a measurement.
{"series": "Capture at the (+1/0) level of Cl_i in silicon, alone and with a neighbouring defect", "what_changes": "the neighbour", "about": "These values are gathered from the members' own records, and the series may have further members that aren't given here. A pair of members is compared in the methods that have both. The methods disagree on it if two put it in opposite orders, each by more than any stated margin, and it's otherwise too close to tell if one is within that margin. Signs are counted likewise. A percentage is null where the mean size is within the margin. Agreement between methods doesn't show that they're right.", "quantities": [{"quantity": "the level above the valence band, in eV", "methods_and_checks": ["DFT, in supercells of 120 to 224 sites, with the screened hybrid HSE06, r²SCAN with 1/ε∞ of exact exchange (DD-r²SCAN), the middle-range hybrid HISS and plain r²SCAN. Each has its own band edges and its own curves, along the line between the two charges' minima. A small v is a vacancy. HSE06's levels passed their lab check, missing 55 measured ones, mostly in Si, Ge and GaN, by 0.13 eV on average (10% of the gap), while HISS's and r²SCAN's failed it. HSE06's differences within a host missed by 0.14 eV, nearly their own mean size, its only three in oxides were about 0.4 eV too shallow, and no gate oxide or silicon nitride was checked."], "members": [{"member": "Cl_i", "note": "Its own record has further notes.", "DD-r²SCAN": 1.02, "HISS": 1.37, "r²SCAN": 0.73}, {"member": "v_Si–Cl_i", "note": "Its own record has further notes.", "DD-r²SCAN": 0.66, "HISS": 0.92, "r²SCAN": 0.47}, {"member": "C_Si–Cl_i", "DD-r²SCAN": 0.86, "HISS": 1.21, "r²SCAN": 0.61}, {"member": "S_Si–Cl_i", "note": "Its own record has further notes. In S_Si–Cl_i(+1), S has left its site. In S_Si–Cl_i(0), S has left its site.", "HISS": 1.16}, {"member": "Ge_Si–Cl_i", "note": "Its own record has further notes.", "DD-r²SCAN": 1.03, "r²SCAN": 0.74}, {"member": "Se_Si–Cl_i", "note": "Its own record has further notes. In Se_Si–Cl_i(+1), Se has left its site. In Se_Si–Cl_i(0), Se has left its site.", "DD-r²SCAN": 1.02, "HISS": 1.36, "r²SCAN": 0.73}, {"member": "Sn_Si–Cl_i", "note": "Its own record has further notes.", "DD-r²SCAN": 1.04}, {"member": "Bi_Si–Cl_i", "note": "+1 is never the stable charge. Its own record has further notes. In Bi_Si–Cl_i(+1), Bi has left its site. In Bi_Si–Cl_i(0), Bi has left its site.", "DD-r²SCAN": 0.45, "HISS": 0.66, "r²SCAN": 0.23}]}, {"quantity": "the mean of the two charges' relaxation energies, in eV", "methods_and_checks": ["DFT, in supercells of 120 to 224 sites, with the screened hybrid HSE06, r²SCAN with 1/ε∞ of exact exchange (DD-r²SCAN), the middle-range hybrid HISS and plain r²SCAN. Each has its own band edges and its own curves, along the line between the two charges' minima. A small v is a vacancy. These missed their lab check: 20 in HSE06, mostly in GaN, were too large by 0.17 eV on average (53% of their mean), as an offset and not a factor, though changes within a host were good to 28%."], "members": [{"member": "Cl_i", "note": "Its own record has further notes. DD-r²SCAN's rests on an extended curve.", "DD-r²SCAN": 0.07, "HISS": 0.02, "r²SCAN": 0.02}, {"member": "v_Si–Cl_i", "note": "Its own record has further notes.", "DD-r²SCAN": 0.16, "HISS": 0.25, "r²SCAN": 0.1}, {"member": "C_Si–Cl_i", "note": "HSE06's, DD-r²SCAN's, HISS's and r²SCAN's rest on an extended curve.", "DD-r²SCAN": 0.19, "HISS": 0.22, "r²SCAN": 0.14}, {"member": "S_Si–Cl_i", "note": "Its own record has further notes. In S_Si–Cl_i(+1), S has left its site. In S_Si–Cl_i(0), S has left its site. HSE06's and HISS's rest on an extended curve.", "HISS": 0.4}, {"member": "Ge_Si–Cl_i", "note": "Its own record has further notes. DD-r²SCAN's rests on an extended curve.", "r²SCAN": 0.02}, {"member": "Se_Si–Cl_i", "note": "Its own record has further notes. In Se_Si–Cl_i(+1), Se has left its site. In Se_Si–Cl_i(0), Se has left its site.", "DD-r²SCAN": 0.02, "HISS": 0.02, "r²SCAN": 0.01}, {"member": "Sn_Si–Cl_i", "note": "Its own record has further notes. HSE06's and DD-r²SCAN's rest on an extended curve.", "DD-r²SCAN": 0.09}, {"member": "Bi_Si–Cl_i", "note": "+1 is never the stable charge. Its own record has further notes. In Bi_Si–Cl_i(+1), Bi has left its site. In Bi_Si–Cl_i(0), Bi has left its site.", "DD-r²SCAN": 0.13, "HISS": 0.16}]}, {"quantity": "the classical barrier to capturing an electron, in eV, where the level is in the gap and the curves give one under 2.5", "methods_and_checks": ["DFT, in supercells of 120 to 224 sites, with the screened hybrid HSE06, r²SCAN with 1/ε∞ of exact exchange (DD-r²SCAN), the middle-range hybrid HISS and plain r²SCAN. Each has its own band edges and its own curves, along the line between the two charges' minima. A small v is a vacancy. These missed their lab check: half of 16 in HSE06 were 0.12 to 2.3 eV where the measured activation energy is under 0.09, so a high one doesn't show that the real capture is slow."], "members": [{"member": "Cl_i", "note": "Its own record has further notes. HSE06's, DD-r²SCAN's, HISS's and r²SCAN's rest on an extended curve.", "HISS": 0.02, "r²SCAN": 0.01}, {"member": "v_Si–Cl_i", "note": "Its own record has further notes. HSE06's is not found, as the level stops moving."}, {"member": "C_Si–Cl_i", "note": "HSE06's, DD-r²SCAN's, HISS's and r²SCAN's rest on an extended curve.", "DD-r²SCAN": 0.04, "HISS": 0.01, "r²SCAN": 0.01}, {"member": "S_Si–Cl_i", "note": "Its own record has further notes. In S_Si–Cl_i(+1), S has left its site. In S_Si–Cl_i(0), S has left its site. HSE06's and HISS's rest on an extended curve.", "HISS": 0.02}, {"member": "Ge_Si–Cl_i", "note": "Its own record has further notes. HSE06's, DD-r²SCAN's and r²SCAN's rest on an extended curve.", "DD-r²SCAN": 0.02, "r²SCAN": 0.01}, {"member": "Se_Si–Cl_i", "note": "Its own record has further notes. In Se_Si–Cl_i(+1), Se has left its site. In Se_Si–Cl_i(0), Se has left its site. HSE06's, DD-r²SCAN's and HISS's rest on an extended curve.", "HISS": 0.04, "r²SCAN": 0.03}, {"member": "Sn_Si–Cl_i", "note": "Its own record has further notes. HSE06's and DD-r²SCAN's rest on an extended curve.", "DD-r²SCAN": 0.05}, {"member": "Bi_Si–Cl_i", "note": "+1 is never the stable charge. Its own record has further notes. In Bi_Si–Cl_i(+1), Bi has left its site. In Bi_Si–Cl_i(0), Bi has left its site. HSE06's is not found, as too few points count."}]}, {"quantity": "the classical barrier to capturing a hole, in eV, where the level is in the gap and the curves give one under 2.5", "methods_and_checks": ["DFT, in supercells of 120 to 224 sites, with the screened hybrid HSE06, r²SCAN with 1/ε∞ of exact exchange (DD-r²SCAN), the middle-range hybrid HISS and plain r²SCAN. Each has its own band edges and its own curves, along the line between the two charges' minima. A small v is a vacancy. These missed their lab check: half of 16 in HSE06 were 0.12 to 2.3 eV where the measured activation energy is under 0.09, so a high one doesn't show that the real capture is slow."], "members": [{"member": "Cl_i", "note": "Its own record has further notes. HSE06's is over 2.5."}, {"member": "v_Si–Cl_i", "note": "Its own record has further notes. HSE06's is over 2.5."}, {"member": "C_Si–Cl_i", "note": "HSE06's rests on an extended curve."}, {"member": "S_Si–Cl_i", "note": "Its own record has further notes. In S_Si–Cl_i(+1), S has left its site. In S_Si–Cl_i(0), S has left its site. HSE06's is not found, as too few points count."}, {"member": "Ge_Si–Cl_i", "note": "Its own record has further notes. HSE06's is 0.9 to 1.8, by where the extension begins."}, {"member": "Se_Si–Cl_i", "note": "Its own record has further notes. In Se_Si–Cl_i(+1), Se has left its site. In Se_Si–Cl_i(0), Se has left its site. HSE06's is over 2.5."}, {"member": "Sn_Si–Cl_i", "note": "Its own record has further notes. HSE06's is 1.0 to 2.0, by where the extension begins."}, {"member": "Bi_Si–Cl_i", "note": "+1 is never the stable charge. Its own record has further notes. In Bi_Si–Cl_i(+1), Bi has left its site. In Bi_Si–Cl_i(0), Bi has left its site. HSE06's is 0.7 to 1.6, by where the extension begins.", "r²SCAN": 0.08}]}]}